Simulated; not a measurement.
{"formula": "Sr2PdAu3Ga4", "space_group": "P-4m2", "property": "plasma frequency and Fermi velocity", "method": {"name": "r²SCAN", "program": "The DFT code and BoltzTraP2 26.3.1", "known_error": "In our tests on 28 metals, its plasma frequencies missed the measured ones by 13% in the median and were mostly too high, most of all in the magnets Fe and FeSn, at 1.7 and 2.6 times the measured."}, "notes": ["BoltzTraP2 interpolated the bands from 654 irreducible k-points. The sums over the Fermi surface are at 300 K, without spin–orbit coupling. The plasma frequency is Drude's, unscreened. All electrons are taken to have one mean free path λ, which isn't calculated. Correlations that make electrons heavier are left out."], "structure": {"cell": {"a": 4.483, "c": 10.469}, "sites": [["Sr", "2g", 0, 0.5, 0.2476], ["Pd", "1a", 0, 0, 0], ["Au", "1b", 0.5, 0.5, 0], ["Au", "2g", 0, 0.5, 0.6335], ["Ga", "1c", 0.5, 0.5, 0.5], ["Ga", "1d", 0, 0, 0.5], ["Ga", "2g", 0, 0.5, 0.8815]], "relaxed_in": "r²SCAN", "starting_structure": "a calculated one from the Alexandria database"}, "values": {"plasma_frequency_eV": 4.83, "rms_fermi_velocity_1e5_m_per_s": 6.47, "resistivity_times_mean_free_path_1e-16_ohm_m2": 14.5, "lowest_plasma_frequency_eV": 3.36, "highest_plasma_frequency_eV": 5.41, "resistivity_times_mean_free_path_along_best_axis_1e-16_ohm_m2": 11.4, "resistivity_times_mean_free_path_along_worst_axis_1e-16_ohm_m2": 32.2}, "ground_state": {"method": "r²SCAN", "program": "dft", "energy_above_hull_meV_per_atom": 2, "magnetic_order": "none"}, "notes_on_the_results": {"notes": ["The plasma frequency is 5.41 eV in the ab plane and 3.36 along c, with a root mean square of 4.83. On their own k-mesh, these sums have 0.45 states per eV and atom at the Fermi level.", "The resistivity times λ is 11.4 × 10⁻¹⁶ Ω m² in the ab plane and 32.2 along c, with a harmonic mean of 14.5."]}, "run_times": {"this_property": ["r²SCAN single point with band energies (10 atoms, 216 k-points, bands at 50 k-points): 30 s on 4 vCPUs (AMD EPYC).", "r²SCAN single point with band energies, 6 runs (10 atoms, 216 k-points): from 20 s (bands at 105 k-points) to 41 s (bands at 320 k-points) on 16 vCPUs (AMD EPYC), summing to 3.2 min.", "BoltzTraP2, band interpolation and Boltzmann transport, 4 runs (10 atoms, 8 bands): from 6 s (50 irreducible k-points) to 10 s (654 irreducible k-points) on 4 vCPUs (AMD EPYC), summing to 32 s.", "Together these used 55 vCPU-minutes."]}}